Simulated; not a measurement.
{"formula": "Ge4Te3Se", "space_group": "R3m", "property": "band gap", "method": {"name": "HSE06, without phonons or spin–orbit coupling, but for the values that name the coupling", "program": "dft"}, "notes": ["The change that spin–orbit coupling makes to the gap is from HSE06 made self-consistent with it.", "In our tests on 16 gaps under 4 eV, HSE06 with the coupling was 0.2 eV narrower than measured on average, and it can be 1 eV narrower in an ionic crystal.", "Coordinates of k are in the reciprocal axes of the conventional cell.", "The remaining notes are on the crystal's structure and ground state.", "The ground state's two gaps alone don't show whether spin–orbit coupling has inverted the bands."], "values": {"band_gap_eV": 0.48, "gap_type": "direct", "valence_top_at": "zone-boundary point k = (0, 0, 1.5)", "conduction_bottom_at": "zone-boundary point k = (0, 0, 1.5)", "least_direct_gap_eV": 0.48, "band_gap_with_spin_orbit_eV": 0.42, "gap_type_with_spin_orbit": "indirect", "least_direct_gap_with_spin_orbit_eV": 0.45}, "structure": {"cell": {"a": 8.236, "c": 10.785}, "sites": [["Ge", "3a", 0, 0, 0], ["Ge", "9b", 0.1575, 0.8425, 0.3335], ["Te", "9b", 0.1664, 0.8336, 0.802], ["Se", "3a", 0, 0, 0.4559]], "relaxed_in": "r²SCAN+rVV10", "starting_structure": "an ordered model of a disordered alloy, made by putting other elements into a structure from the Materials Project or the Crystallography Open Database and relaxing it with the learned potential PET-OMat"}, "ground_state": {"method": "r²SCAN+rVV10", "program": "dft", "energy_above_hull_meV_per_atom": 47, "band_gap_eV": 0.33, "band_gap_with_spin_orbit_eV": 0.27, "magnetic_order": "none"}, "notes_on_the_results": {"on_the_method": {"known_error": "In our tests on 27 semiconductors to which it gave under 1 eV, HSE06 missed the measured gap by 0.2 eV on average."}}, "run_times": {"this_property": ["HSE06 single point with band energies (8 atoms, 80 k-points, bands at 4 k-points): 32 s on 16 vCPUs (AMD EPYC).", "HSE06+SOC single point with band energies, 5 runs (8 atoms, 80 k-points): from 3.0 min (bands at 4 k-points) to 7.5 min (bands at 15 k-points) on 32 vCPUs (AMD EPYC), summing to 26 min.", "Together these used 14 vCPU-hours."]}}